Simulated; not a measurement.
{"formula": "K3Li2RuF9", "space_group": "P-3m1", "property": "magnetocrystalline anisotropy and orbital moments", "method": {"name": "r²SCAN with spin–orbit coupling", "program": "dft", "known_error": "Our tests hardly cover such a crystal, and so don't give its error."}, "notes": ["These values belong to the calculated collinear order, which may well not be the real one, and another order would have others.", "With 4d and 5d ions we have set three insulators against measurements, whose sizes are uncertain by a factor of two or three. For SrRu₂O₆ and NaOsO₃ r²SCAN gave the measured easy axis, but a smaller size, by up to about five times, or fifteen with canting left out. For (NH₄)₂ReF₆, with rubidium standing in for its ammonium, it gave about twice the size that a powder's susceptibility suggests, and the other sign.", "The finest k-mesh has 288 points, with a smearing of 0.05 eV.", "The anisotropy is for 0 K, and includes the dipolar energy.", "An element's sites are numbered as they come in the structure.", "The remaining notes are on the crystal's structure and ground state.", "r²SCAN can choose the wrong magnetic order, or give one to a crystal that really has none."], "caution": "Some of these results are doubtful; see the notes after them.", "structure": {"cell": {"a": 5.717, "c": 7.113}, "sites": [["K", "1a", 0, 0, 0], ["K", "2d", "1/3", "2/3", 0.2967], ["Li", "2d", "1/3", "2/3", 0.8848], ["Ru", "1b", 0, 0, 0.5], ["F", "3e", 0.5, 0, 0], ["F", "6i", 0.1615, 0.8385, 0.6506]], "relaxed_in": "r²SCAN", "starting_structure": "a calculated one from the Alexandria database"}, "values": {"anisotropy_constant_MJ_per_m3": -6.05, "anisotropy_energy_meV_per_magnetic_atom": -7.6, "easy_plane_at_right_angles_to": "c", "direction_is_clear_of_the_known_error": null, "spin_magnetisation_T": 0.12}, "ground_state": {"method": "r²SCAN", "program": "dft", "energy_above_hull_meV_per_atom": 22, "magnetic_order": "ferromagnetic", "kind_of_order_is_decided_in_this_method": false}, "notes_on_the_results": {"notes": ["These values may be far off, even in sign, since it is an insulator whose Ru has 3 of one spin's d orbitals, and 1 of the other's, over 80% full. In a 4d or 5d ion with four d electrons, spin–orbit coupling may really cancel the moment.", "The anisotropy is from self-consistent runs with spin–orbit coupling, since second variation fails for it. In r²SCAN, without the coupling, the spin moments within atomic spheres are Ru 1.18, F2 0.06 μB. Without spin–orbit coupling, and on a rough k-mesh, the gap is about 0.6 eV. With the coupling, the narrowest in the self-consistent runs is 0.54 eV.", "The spins come out lying in the plane at right angles to c. Along c they cost 7.60 meV per magnetic atom more, so K = −6.05 MJ/m³.", "No orbital moments are given, since they come from second variation, which fails for this crystal.", "The anisotropy field 2|K|/M would be 131.3 T, but no field, magnetic hardness or energy product is given as a value where μ₀M is under 0.2 T.", "The remaining notes are on the crystal's structure and ground state.", "The magnetic order is undecided, since the lowest states are too close to rank with confidence.", "Without a U, the gap in r²SCAN of a compound with moments on an open d shell can be several times too narrow.", "The ground state leaves out spin–orbit coupling, which is strong on Ru, and can change or remove the moments, and with them the order and any gap."]}, "run_times": {"this_property": ["r²SCAN single point with force-theorem magnetic anisotropy, stopped by an error (15 atoms, 100 k-points, spin-polarised): 16 s on 16 vCPUs (Intel Xeon).", "r²SCAN single point (15 atoms, 100 k-points, spin-polarised): 29 s on 4 vCPUs (Intel Xeon).", "pymatgen, Ewald sums of magnetic dipoles: 1 s on 4 vCPUs (AMD EPYC).", "r²SCAN+SOC single point, 4 runs (15 atoms): from 31 s (100 k-points) to 4.1 min (288 k-points) on 16 vCPUs (Intel Xeon), summing to 7.4 min.", "Together these used 2.1 vCPU-hours."]}}